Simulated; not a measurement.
{"formula": "YNi", "space_group": "Pnma", "property": "pair of antisites", "of": {"defect": "Ni and Y on each other's sites", "charge": 0}, "method": {"name": "r²SCAN supercell, relaxed in a fixed cell", "program": "dft", "known_error": "It wasn't checked against measurement; in our tests larger cells changed it by up to 0.52 eV, and may change it by more where the two atoms aren't neighbours or leave their sites."}, "notes": ["Two nearby atoms of unlike elements, from among Ni and Y, were exchanged in a supercell of 48 atoms that repeats every 9.9 Å, and all atoms were relaxed in the fixed cell."], "structure": {"cell": {"a": 7.184, "b": 4.072, "c": 5.493}, "sites": [["Y", "4c", 0.1803, 0.25, 0.1322], ["Ni", "4c", 0.035, 0.25, 0.6182]], "relaxed_in": "r²SCAN", "starting_structure": "a measured one from the Crystallography Open Database"}, "values": {"energy_to_exchange_two_nearby_atoms_eV": 4.22}, "ground_state": {"method": "r²SCAN", "program": "dft", "energy_above_hull_meV_per_atom": 0, "magnetic_order": "none"}, "notes_on_the_results": {"notes": ["The cheapest pair that stays exchanged is Ni–Y (4.98 Å), whose exchange takes 4.22 eV.", "The mean distance to the atoms that were nearest to each site goes from 2.47 to 2.72 Å with Y on Ni's site (2 Ni) and from 2.91 to 2.75 Å with Ni on Y's site (7 Ni, which end at 2.35 to 3.80 Å). Those atoms are each site's nearest before the swap, and needn't be so afterwards. The distances that shorten by 0.4 Å or more, to under 3.6 Å, are 1 Ni–Y from 3.56 to 2.91 Å, 3 Ni–Ni from 2.89 to 2.38 Å, 1 Ni–Y from 3.56 to 3.08 Å, 1 Ni–Y from 3.82 to 3.10 Å, 1 Ni–Ni from 3.87 to 2.65 Å, 1 Ni–Y from 4.84 to 3.49 Å and 1 more, which may include new bonds. In all, 2 Ni move by 0.8 to 1.2 Å.", "A learned potential (PET-OMat) gave DFT its first guesses, and found no other low minimum by pushing the atoms around this pair, leaving aside any in which it goes back. Also relaxed: Ni–Y (4.85 Å), 0.02 eV higher; Ni–Y (4.84 Å), 0.06 eV higher; Ni–Y (5.53 Å), 0.13 eV higher; Ni–Y (5.06 Å), 0.18 eV higher. Part of that comparison is only on the relaxation's coarser k-points. Ni–Y (2.89 Å), Ni–Y (2.90 Å), Ni–Y (3.01 Å) and Ni–Y (2.87 Å) don't count, since on relaxing one of the two atoms goes back to its own site. But the exchange of Ni–Y (2.89 Å) then leaves another defect, with an atom of Ni 2.4 Å from the nearest Ni site. That takes only about 2.0 eV, on the relaxation's k-points and with no further check, so the crystal may disorder more easily than its swap suggests. A further pair was relaxed only with that potential, which can't rule out Ni–Y (5.00 Å)."]}, "run_times": {"this_property": ["The learned potential PET-OMat, relaxations of a supercell with an antisite pair, 2 runs (48 atoms): 28 s (4 defect positions) and 30 s (6 defect positions) on 16 vCPUs (Intel Xeon).", "r²SCAN relaxation in a fixed cell, 10 runs (48 atoms, 18 k-points): from 65 s (4 steps) to 2.8 min (15 steps) on 16 vCPUs, summing to 19 min.", "r²SCAN single point, 23 runs: from 38 s (8 atoms, 1,080 k-points) to 4.5 min (48 atoms, 180 k-points) on 16 vCPUs (AMD EPYC), summing to 60 min.", "r²SCAN single point (8 atoms, 108 k-points): 18 s on 4 vCPUs (AMD EPYC).", "Together these used 22 vCPU-hours.", "Its runs, timed or not, include those on the perfect crystal."]}}